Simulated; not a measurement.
{"formula": "RbAgAu2S2", "space_group": "C2/m", "property": "spin–orbit splittings at the band edges", "method": {"name": "r²SCAN with spin–orbit coupling", "program": "dft", "known_error": "In our tests on 11 semiconductors with no atom heavier than tellurium, r²SCAN's split-off energies were typically 5% under the measured ones (in Carrier and Wei, arXiv:cond-mat/0403409), while its gaps are usually too narrow, and its spin splittings have had only one test against measurement (Sakano et al., arXiv:1205.3005)."}, "notes": ["The bands, and so the gap, were made self-consistent with spin–orbit coupling, with no atom moved.", "The crystal has an inversion, which with time reversal keeps every level twofold, so no band's spins are split.", "Coordinates of k are in the reciprocal axes of the conventional cell.", "The remaining notes are on the crystal's structure and ground state.", "r²SCAN+rVV10 puts Cu's and Ag's filled d levels too high, so such a compound's gap is typically 0.6 to 1.1 eV too narrow, and can close.", "With spin–orbit coupling a gap in r²SCAN+rVV10 is usually too narrow, so it needn't be nearer the real one than the gap without."], "values": {"r²SCAN_gap_without_the_coupling_eV": 1.71, "r²SCAN_gap_with_the_coupling_eV": 1.6, "valence_top_at": "zone-boundary point k = (0, 0, 0.5)", "conduction_bottom_at": "zone-boundary point k = (1, 0, 0)", "valence_spin_splitting_meV": 0, "valence_spin_splitting_coefficient_α_eV_Å": 0, "conduction_spin_splitting_meV": 0, "conduction_spin_splitting_coefficient_α_eV_Å": 0}, "structure": {"cell": {"a": 9.888, "b": 6.291, "c": 5.092, "beta": 93.63}, "sites": [["Rb", "2a", 0, 0, 0], ["Ag", "2d", 0, 0.5, 0.5], ["Au", "4f", 0.25, 0.25, 0.5], ["S", "4i", 0.3256, 0, 0.8134]], "relaxed_in": "r²SCAN+rVV10", "starting_structure": "a guess, made by putting other elements into another crystal's structure, and relaxing or resizing it with learned potentials"}, "ground_state": {"method": "r²SCAN+rVV10", "program": "dft", "energy_above_hull_meV_per_atom": 5, "magnetic_order": "none"}, "notes_on_the_results": {"notes": ["Without the coupling, neither edge is a threefold level that lies clear of the other bands, so no split-off energy is given."]}, "run_times": {"this_property": ["r²SCAN single point, 2 runs (6 atoms): 4 s (60 k-points) and 11 s (240 k-points) on 4 vCPUs.", "r²SCAN single point with band energies, 2 runs (6 atoms, 60 k-points): 6 s (bands at 10 k-points) and 12 s (bands at 122 k-points) on 4 vCPUs.", "r²SCAN+SOC single point with band energies (6 atoms, 60 k-points, with a search for the band edges over many further k-points): 7 s on 16 vCPUs (AMD EPYC).", "Together these used 4.1 vCPU-minutes."]}}